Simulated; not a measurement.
{"formula": "Sr3Rh7P2", "space_group": "R-3m", "property": "electric field gradients and quadrupole couplings", "method": {"name": "r²SCAN", "program": "dft", "known_error": "In our tests on 74 crystals, 83 quadrupole couplings of various elements lay typically 10% from the measured ones, and within 25% four times in five, though small ones can be far off."}, "notes": ["The gradients are for atoms at rest. Vzz is the tensor's principal value of largest size. A coupling is the size of eQVzz/h, for the isotope's tabulated quadrupole moment Q (Stone, IAEA, INDC(NDS)-0833, 2021). A site's number counts its element's sites in the structure's order."], "caution": "Some of these results are doubtful; see the notes after them.", "structure": {"cell": {"a": 5.677, "c": 23.392}, "sites": [["Sr", "3a", 0, 0, 0], ["Sr", "6c", 0, 0, 0.1429], ["Rh", "3b", 0, 0, 0.5], ["Rh", "18h", 0.1606, 0.8394, 0.4018], ["P", "6c", 0, 0, 0.3299]], "relaxed_in": "r²SCAN", "starting_structure": "a guess, made by putting other elements into another crystal's structure, and relaxing or resizing it with learned potentials"}, "values": {"sites": {"Sr1": {"Vzz_1e21_V_per_m2": 8.52, "asymmetry": 0.0, "Vzz_axis": "along c (towards a neighbouring Sr)", "isotope": "87Sr", "quadrupole_coupling_size_MHz": 62.9, "highest_NQR_line_MHz": 10.5}, "Sr2": {"Vzz_1e21_V_per_m2": 0.3, "asymmetry": 0.0, "Vzz_axis": "along c (towards a neighbouring Sr)", "isotope": "87Sr", "quadrupole_coupling_size_MHz": 2.18, "highest_NQR_line_MHz": 0.364}, "Rh1": {"Vzz_1e21_V_per_m2": -9.58, "asymmetry": 0.0}, "Rh2": {"Vzz_1e21_V_per_m2": -5.02, "asymmetry": 0.65}, "P": {"Vzz_1e21_V_per_m2": -1.96, "asymmetry": 0.0}}}, "ground_state": {"method": "r²SCAN", "program": "dft", "energy_above_hull_meV_per_atom": 0, "magnetic_order": "none"}, "notes_on_the_results": {"notes": ["At Rh1, Rh2 and P, a coarser mesh of k-points may change the gradient by up to a quarter, or by 0.04 × 10²¹ V/m² where it is small."]}, "run_times": {"this_property": ["r²SCAN single point with electric field gradients (12 atoms, 1,323 k-points): 17 s on 16 vCPUs (AMD EPYC).", "r²SCAN single point with electric field gradients (12 atoms, 500 k-points): 23 s on 4 vCPUs (AMD EPYC).", "Together these used 6.1 vCPU-minutes."]}}